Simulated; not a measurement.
{"formula": "RuGa", "space_group": "C2/m", "property": "plasma frequency and Fermi velocity", "method": {"name": "r²SCAN", "program": "The DFT code and BoltzTraP2 26.3.1", "known_error": "In our tests on 28 metals, its plasma frequencies missed the measured ones by 13% in the median and were mostly too high, most of all in the magnets Fe and FeSn, at 1.7 and 2.6 times the measured."}, "notes": ["BoltzTraP2 interpolated the bands from 1026 irreducible k-points. The sums over the Fermi surface are at 300 K, without spin–orbit coupling. The plasma frequency is Drude's, unscreened. All electrons are taken to have one mean free path λ, which isn't calculated. Correlations that make electrons heavier are left out."], "caution": "The crystal's structure or ground state is in some doubt; see the notes after the results.", "values": {"plasma_frequency_eV": 4.21, "rms_fermi_velocity_1e5_m_per_s": 5.24, "resistivity_times_mean_free_path_1e-16_ohm_m2": 15.7, "lowest_plasma_frequency_eV": 3.14, "highest_plasma_frequency_eV": 5.18, "resistivity_times_mean_free_path_along_best_axis_1e-16_ohm_m2": 11.1, "resistivity_times_mean_free_path_along_worst_axis_1e-16_ohm_m2": 26.2}, "structure": {"cell": {"a": 9.341, "b": 2.881, "c": 4.342, "beta": 108.52}, "sites": [["Ru", "4i", 0.1327, 0, 0.3047], ["Ga", "4i", 0.386, 0, 0.1999]], "relaxed_in": "r²SCAN", "starting_structure": "a calculated one from the Alexandria database"}, "ground_state": {"method": "r²SCAN", "program": "dft", "energy_above_hull_meV_per_atom": 67, "magnetic_order": "none"}, "notes_on_the_results": {"notes": ["The plasma frequency is 5.18 eV at 18° from [10−1], 4.08 along b and 3.14 at 23° from [101], with a root mean square of 4.21. On their own k-mesh, these sums have 0.34 states per eV and atom at the Fermi level.", "The resistivity times λ is 11.1 × 10⁻¹⁶ Ω m² at 8° from [10−1], 15.9 along b and 26.2 at 29° from the normal to the ab plane, with a harmonic mean of 15.7.", "The remaining notes are on the crystal's structure and ground state.", "Another structure of this formula, a measured one (COD 1523920) in space group Pm-3m, lies 63 meV per atom below the crystal."]}, "run_times": {"this_property": ["r²SCAN single point with band energies, 2 runs (4 atoms, 972 k-points): 25 s (bands at 348 k-points) and 30 s (bands at 320 k-points) on 4 vCPUs (Intel Xeon).", "r²SCAN single point with band energies (4 atoms, 972 k-points, bands at 1,026 k-points): 5 s on 16 vCPUs (AMD EPYC).", "BoltzTraP2, band interpolation and Boltzmann transport, 2 runs (4 atoms, 4 bands): 5 s (348 irreducible k-points) and 7 s (1,026 irreducible k-points) on 4 vCPUs (AMD EPYC).", "Together these used 5.8 vCPU-minutes."]}}